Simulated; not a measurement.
{"formula": "Rb3Ca4F12", "space_group": "Im-3", "property": "magnetic ordering temperature, exchange couplings and magnons", "method": {"name": "r²SCAN linear response, with a classical Monte Carlo", "program": "The DFT code and UppASD 6.0.2"}, "notes": ["These values belong to the calculated collinear order, which may well not be the real one, and another order would have others.", "The spins are turned slightly, with all the electrons free to relax, and the energy is mapped on E = −Σ J e·e over pairs of unit vectors, so a positive J favours parallel spins.", "The Curie–Weiss temperature is much rougher than an ordering temperature, and can have the wrong sign where couplings compete.", "A coupling's neighbours are the number of such pairs that an atom of its first site has, on average.", "The remaining notes are on the crystal's structure and ground state.", "r²SCAN can give a metal moments that are too large, or that the real one lacks, and can choose the wrong order."], "caution": "Some of these results are doubtful; see the notes after them.", "values": {"curie_temperature_K": 29, "mean_field_temperature_K": 43, "curie_weiss_temperature_K": 43, "model_keeps_the_order": true, "magnon_bandwidth_meV": 467, "spin_wave_stiffness_meV_Å2": 374, "exchange_stiffness_pJ_per_m": 0.42, "mean_spins_with_what_they_induce_μB": {"F": 0.08}, "chief_couplings": [{"pair": "F–F", "distance_Å": 3.02, "neighbours": 4, "J_meV": 1.9}, {"pair": "F–F", "distance_Å": 3.3, "neighbours": 4, "J_meV": 0.77}, {"pair": "F–F", "distance_Å": 4.08, "neighbours": 1, "J_meV": 0.68}, {"pair": "F–F", "distance_Å": 4.43, "neighbours": 1, "J_meV": 0.71}, {"pair": "F–F", "distance_Å": 4.48, "neighbours": 2, "J_meV": 0.52}, {"pair": "F–F", "distance_Å": 4.48, "neighbours": 1, "J_meV": 0.32}, {"pair": "F–F", "distance_Å": 5.24, "neighbours": 4, "J_meV": -0.34}, {"pair": "F–F", "distance_Å": 5.39, "neighbours": 4, "J_meV": -0.45}, {"pair": "F–F", "distance_Å": 6.31, "neighbours": 8, "J_meV": 0.31}]}, "structure": {"cell": {"a": 8.918}, "sites": [["Rb", "6b", 0, 0.5, 0.5], ["Ca", "8c", 0.25, 0.25, 0.25], ["F", "24g", 0, 0.2514, 0.2711]], "relaxed_in": "r²SCAN", "starting_structure": "a calculated one from the Alexandria database"}, "ground_state": {"method": "r²SCAN", "program": "dft", "energy_above_hull_meV_per_atom": 76, "magnetic_order": "ferromagnetic", "kind_of_order_is_decided_in_this_method": false}, "notes_on_the_results": {"notes": ["No d or f shell in it has a moment of over 0.25 μB, so the model takes the atoms with the largest moments for its spins. Such moments needn't act as rigid spins, so its temperatures may be far off.", "An oxide or a halide without a gap is often a false metal, whose couplings can be far from the real crystal's.", "In this calculation it is a metal.", "All of one atom's couplings add up to: F +11.1 meV. The model fades them out between 12 and 24 Å, and each sum is of the faded ones, though the chief couplings are given whole.", "In the model this order is stable against every small turn, so no spiral, canting or other order lies lower.", "Moments this small change their size as they turn, which the model leaves out, so the temperatures may be wrong by a factor of two or more. Couplings that oppose this order cancel 37% of those that favour it. The Monte Carlo's figure is sensitive to errors in that share.", "The magnons are from linear spin-wave theory without anisotropy. The higher magnons would be broadened by the electrons' spin flips. The model holds these small moments at a fixed size, so its magnons may be far off.", "The response is on a k-mesh of 256 points, with a smearing of 0.1 eV.", "A metal's distant couplings converge slowly. In our test on 142 metals of up to 16 atoms, by the force theorem, a k-mesh 1.5 times as fine, with the couplings faded out by 36 Å, changed the mean-field temperature by a median 1%. It changed those stiffnesses and magnon speeds that we would give as values by a median 3%, and one in ten by over 14%, and it reversed the order's stability against small turns in 9 of the metals.", "The remaining notes are on the crystal's structure and ground state.", "The magnetic order is undecided, since the lowest states are too close to rank with confidence.", "The crystal's carriers and moments are those of holes in its anions' p bands. A functional without exact exchange spreads such holes too far, and so can a hybrid on the same symmetric structure. A real crystal would probably trap them, on single anions or in bonds between two, and not be a magnetic metal."]}, "run_times": {"this_property": ["r²SCAN single point (19 atoms, 4×4×4 k-mesh, spin-polarised, light settings): 18 s on 4 vCPUs (Intel Xeon).", "r²SCAN single point with exchange couplings (19 atoms, 256 k-points, spin-polarised): 6.2 min on 8 vCPUs (Intel Xeon).", "UppASD, classical Heisenberg Monte Carlo temperature scan with the model's ground state and spin waves (12 spins and 11,760 couplings per cell, supercells of some thousands of spins): 11 min on 2 vCPUs (AMD EPYC).", "Together these used 73 vCPU-minutes."]}}